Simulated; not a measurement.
{"title": "The resistivity that dilute Cr adds to W", "method": "Plane-wave PAW DFT in our DFT code, at 570 eV with a Fermi–Dirac smearing of 0.1 eV. In a small cell of 64 sites, r²SCAN relaxed each defect from one or more shaken starts with no symmetry, and the lowest end was searched for lower electronic and magnetic states in each functional but LAK, which is run without spin, and only where r²SCAN finds no moment. A moment that gains under 0.01 eV is dropped. That form, and up to two within 0.2 eV of it, were then relaxed with their symmetry held in a large cell of 216 sites at the crystal's own lattice, which chose between them. The resistivity is that of a lone defect in the infinite metal, to all orders in the large cell's self-consistent potential (on 3×3×3 k-points), and is averaged over its equivalent sites and orientations. One at.% is one defect for each 100 of the crystal's atoms. PBEsol, RPBE and LAK take the same structure, scaled to their own volume of the crystal. It's the cold, dilute limit, with no phonons, clusters or Kondo effect, and with no spin–orbit coupling unless that is named.", "our tests": "In our r²SCAN tests on about ten symmetric defects in six good metals, a denser mesh or a smearing of 0.04 eV changed the resistivity by at most 2%, and a cell of half the size by at most 4% (or 5% for one very weak scatterer). On 28 impurities' places, about twice as many fresh starts of the same kinds found nothing lower by more than about 0.01 eV, but other kinds of start often did. The functionals' spread is no bound on the error. Where H, B, C, N, O, F, P, S, Cl or Ar stands for a host atom, it was also searched from farther off that site. That found a lower form or pair at about one site in five, as their records say. Other guests had that search only in a few roomy hosts. About 600 of the searched sites also had a wider search in VASP, which led to a still lower form or pair at about 4% of them, so some of the rest probably have one too.", "lab check": "This method passed its lab check on elemental metals. The main method differed from the measured residual resistivities of 67 solutes and vacancies, in 12 elemental metals, by 30% on average, where our limit for passing is 35%. The 6 vacancies were off by a factor of 1.6 on average (5 too high), and the 12 solutes in cobalt by a factor of 1.6 on average (11 too low). The worst was a magnetic solute, too low by a factor of 4.9 in r²SCAN, but within a quarter in three other functionals. The main method differed from 6 less certain values, among them Ru's only two, by a factor of 2.3 on average. We found no measurement for Rh, Ir or a compound.", "host": {"formula": "W", "structure": "bcc", "space group": "Im-3m (229)", "a, b and c in r²SCAN, Å": [3.169, 3.169, 3.169]}, "defects": [{"defect": "Cr on the W site", "the added resistivity in the dilute limit, in µΩ·cm per at.%, as a mean over directions": {"r²SCAN": 0.346, "PBEsol": 0.3, "RPBE": 0.309, "LAK": 0.508}, "the methods' range, as % of their mean": 57, "that resistivity from the small cell, in r²SCAN": {"relaxed": 0.36, "with the host's atoms left on their sites": 0.379, "relaxed, with spin–orbit coupling": 0.555}, "the relaxed defect, in r²SCAN": {"nearest atoms' distances from it, Å (and those of their sites in the perfect crystal)": ["8 W at 2.72 (2.74)", "6 W at 3.15 (3.17)"], "largest move of a host atom, Å": 0.03, "swelling of the crystal at a fixed number of sites, Å³, from the stress": -3.9, "Bader charge, e": 0.4}, "search": {"starts": 1}, "doubts": ["Some of these results are doubtful; see the notes after them."], "notes_on_the_results": {"doubts": ["Spin–orbit coupling, which these values lack, raises the small cell's by 54%."]}}], "series": ["The resistivity of Cr in place of an atom in conductors for wiring", "The resistivity of foreign atoms on the W site of W"], "structures, in r²SCAN": {"crystal": {"primitive vectors, Å": [[-1.5845, 1.5845, 1.5845], [1.5845, -1.5845, 1.5845], [1.5845, 1.5845, -1.5845]], "atoms, Å": ["W 0 0 0"], "supercell, in primitive vectors": [[6, 0, 0], [0, 6, 0], [0, 0, 6]]}, "Cr on the W site": {"place in the crystal, Å": [0.0, 0.0, 0.0], "nearest atoms, from there": ["Cr 0 0 0", "W 1.568 1.568 -1.568", "W -1.568 -1.568 1.568", "W 1.568 -1.568 1.568", "W -1.568 1.568 -1.568", "W -1.568 1.568 1.568", "W 1.568 1.568 1.568", "W 1.568 -1.568 -1.568", "W -1.568 -1.568 -1.568", "W 3.153 0 0", "W -3.153 0 0", "W 0 3.153 0", "W 0 0 3.153", "W 0 -3.153 0", "W 0 0 -3.153", "W 0 -3.163 3.163", "W 0 3.163 -3.163", "W -3.163 0 3.163", "W 3.163 3.163 0", "W 3.163 0 3.163", "W -3.163 3.163 0", "W 0 3.163 3.163", "W 0 -3.163 -3.163", "W 3.163 0 -3.163", "W 3.163 -3.163 0", "W -3.163 0 -3.163", "W -3.163 -3.163 0"]}}, "run_times": ["r²SCAN relaxation of the perfect crystal in our DFT code (1 atoms): 5 s on 8 vCPUs (AMD EPYC).", "r²SCAN relaxations from several starts, without symmetry, in our DFT code (64 atoms): 1,771 s on 16 vCPUs (Intel Xeon).", "r²SCAN search for lower electronic states in our DFT code (64 atoms): 523 s on 16 vCPUs (AMD EPYC).", "PBEsol stresses of the perfect crystal, for its volume, in our DFT code (1 atoms): 7 s on 8 vCPUs (AMD EPYC).", "PBEsol search for lower electronic states in our DFT code (64 atoms): 845 s on 16 vCPUs (AMD EPYC 9755).", "RPBE stresses of the perfect crystal, for its volume, in our DFT code (1 atoms): 7 s on 8 vCPUs (AMD EPYC).", "RPBE search for lower electronic states in our DFT code (64 atoms): 882 s on 16 vCPUs (AMD EPYC 9755).", "r²SCAN relaxation in our DFT code (216 atoms): 289 s on 16 vCPUs (Intel Xeon 6975P-C).", "r²SCAN residual resistivity in our DFT code, 3 runs (64 to 216 atoms): 35 to 980 s each on 16 vCPUs (AMD EPYC, AMD EPYC 9R45, Intel Xeon Platinum 8259CL).", "PBEsol residual resistivity in our DFT code (216 atoms): 405 s on 16 vCPUs (Intel Xeon 6975P-C).", "RPBE residual resistivity in our DFT code (216 atoms): 524 s on 16 vCPUs (Intel Xeon 6975P-C).", "LAK stresses of the perfect crystal, for its volume, in our DFT code (1 atoms): 7 s on 8 vCPUs (AMD EPYC).", "LAK residual resistivity in our DFT code (216 atoms): 297 s on 16 vCPUs (AMD EPYC 9R45).", "r²SCAN+SOC residual resistivity in our DFT code (64 atoms): 378 s on 16 vCPUs (AMD EPYC).", "r²SCAN single point on the perfect supercell in our DFT code, 2 runs (64 to 216 atoms): 17 to 71 s each on 16 vCPUs (AMD EPYC).", "PBEsol single point on the perfect supercell in our DFT code (216 atoms): 71 s on 16 vCPUs (AMD EPYC).", "RPBE single point on the perfect supercell in our DFT code (216 atoms): 62 s on 16 vCPUs (AMD EPYC).", "r²SCAN stresses of the perfect crystal, for its volume, in our DFT code (1 atoms): 6 s on 8 vCPUs (AMD EPYC)."]}